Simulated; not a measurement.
{"formula": "Ca(XeF2)4(AsF6)2", "space_group": "P2_1", "property": "refractive index and optical absorption", "method": {"name": "r²SCAN+rVV10 by independent particles, moved to HSE06's gap, without excitons, local fields, phonons or spin–orbit coupling", "program": "dft", "known_error": "In our tests on 54 crystals with direct gaps over 1.2 eV, it missed the refractive index measured below the gap by 3% on average, while Abbe numbers were about a quarter too high, and absorption near the edge was often only half the measured."}, "notes": ["Local fields would lower the index and the absorption most for light polarised perpendicular to its layers. In our tests on four layered semiconductors, that index less the one within the layers was 0.2 to 0.6 too high, so a large birefringence may be half the real one, and a small one many times too small or of the wrong sign. If p, d or f levels of Xe form a band edge, spin–orbit coupling mixes them, which can brighten a weak or forbidden transition, though not one that parity forbids, and can shrink the spread between polarisations.", "The onsets rest on HSE06's gap, which is too narrow in such halides, and leave out excitons, which lower a real edge and so take back part of that error. In our tests on five, that gap lay from 1.5 eV under the measured edge of absorption to 0.3 above it.", "Coordinates of k are in the reciprocal axes of the conventional cell.", "The remaining notes are on the crystal's structure and ground state.", "The gap of a halide in r²SCAN+rVV10 is typically 25 to 35% too narrow, by our tests.", "With spin–orbit coupling a gap in r²SCAN+rVV10 is usually too narrow, so it needn't be nearer the real one than the gap without."], "caution": "Some of these results are doubtful; see the notes after them.", "structure": {"cell": {"a": 8.16, "b": 14.756, "c": 8.323, "beta": 111.69}, "sites": [["Ca", "2a", 0.1465, 0.0032, 0.0857], ["As", "2a", 0.2045, 0.4288, 0.3516], ["As", "2a", 0.2959, 0.1775, 0.7958], ["Xe", "2a", 0.1489, 0.7264, 0.0334], ["Xe", "2a", 0.2712, 0.9144, 0.6015], ["Xe", "2a", 0.327, 0.4502, 0.8813], ["Xe", "2a", 0.5042, 0.1704, 0.4026], ["F", "2a", -0.0049, 0.4297, 0.175], ["F", "2a", 0.0797, 0.6016, 0.9258], ["F", "2a", 0.0891, 0.4194, 0.8841], ["F", "2a", 0.1315, 0.3364, 0.4322], ["F", "2a", 0.1185, 0.5015, 0.4635], ["F", "2a", 0.1277, 0.2554, 0.7535], ["F", "2a", 0.1692, 0.1, 0.8696], ["F", "2a", 0.2005, 0.1327, 0.591], ["F", "2a", 0.2257, 0.8477, 0.1431], ["F", "2a", 0.222, 0.9842, 0.377], ["F", "2a", 0.26, 0.1374, 0.2282], ["F", "2a", 0.2654, 0.5213, 0.2573], ["F", "2a", 0.2853, 0.3576, 0.2318], ["F", "2a", 0.3251, 0.8477, 0.8224], ["F", "2a", 0.2595, 0.7058, 0.4324], ["F", "2a", 0.4064, 0.4286, 0.5222], ["F", "2a", 0.423, 0.2517, 0.7289], ["F", "2a", 0.4372, 0.9886, 0.1257], ["F", "2a", 0.3922, 0.2189, 0.0047], ["F", "2a", 0.4613, 0.0957, 0.8443]], "relaxed_in": "r²SCAN+rVV10", "starting_structure": "a measured one from the Crystallography Open Database"}, "values": {"refractive_index_at_long_wavelengths": 1.55, "electronic_permittivity": 2.41, "refractive_index_at_589_nm": 1.57, "refractive_index_at_589_nm_by_polarisation": {"at 20° from c": 1.54, "along b": 1.56, "at 41° from a": 1.61}, "birefringence_at_long_wavelengths": 0.068, "birefringence_at_589_nm": 0.073, "abbe_number": 43, "onset_of_direct_absorption_at_1_per_μm_eV": 5.25, "onset_above_band_gap_eV": 0.47, "onset_of_direct_absorption_at_10_per_μm_eV": 6.75, "direct_absorption_at_589_nm_per_μm": 0, "efficiency_of_an_ideal_solar_cell_0.5_μm_thick_by_direct_absorption_percent": 0.0}, "ground_state": {"method": "r²SCAN+rVV10", "program": "dft", "energy_above_hull_meV_per_atom": 9, "magnetic_order": "none"}, "notes_on_the_results": {"notes": ["Every transition is moved up by 1.32 eV, which makes the least direct gap 4.81 eV, as in HSE06. The band gap in HSE06 is 4.77 eV, and without phonons nothing is absorbed between the two.", "The transition across r²SCAN+rVV10's least direct gap, at the zone-boundary point k = (0.5, 0, −0.5), is forbidden or nearly so: its Kane energy 2|p|²/m is under 0.01 eV. The first transition at that point whose mean Kane energy is 1 eV or more lies 2.42 eV higher.", "Direct absorption that is under 1 per μm, but can still matter in a thick piece, begins at the least direct gap of 4.81 eV.", "Some polarisation reaches 1 per μm at 5.17 eV, and at 5.31 eV all of them do, a spread of 0.14 eV. The first polarisation lies perpendicular to the ab plane and the last along b, 90° apart.", "Up to 12 eV, the mean ε₂, smoothed by 0.1 eV, has peaks of 5.3 at 7.6 eV and 1.0 at 9.5 eV.", "Spin–orbit coupling, which is left out, narrows the least direct gap by 0.20 eV, and may move the onsets by as much.", "The remaining notes are on the crystal's structure and ground state.", "The crystal's relaxation moved far from the starting structure.", "Its volume ends 8% smaller than in the measured structure from which it began. The calculation leaves out thermal and zero-point expansion.", "The ground state's band edges weren't searched for again with spin–orbit coupling, so its gap with that may be too wide."]}, "run_times": {"this_property": ["HSE06 single point with band energies (54 atoms, 6 k-points, bands at 6 k-points): 50 s on 32 vCPUs (AMD EPYC).", "r²SCAN+rVV10 single point with independent-particle optics (54 atoms, 18 k-points, 408 bands, k·p interpolation between the k-points): 1.8 min on 16 vCPUs (AMD EPYC).", "r²SCAN+rVV10 single point with independent-particle optics (54 atoms, 18 k-points, 1 k-point for the optics, 101 empty bands): 1.8 min on 16 vCPUs (AMD EPYC).", "Together these used 84 vCPU-minutes."]}}